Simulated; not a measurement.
{"formula": "Ca5SeS4", "space_group": "C2/m", "property": "point defect", "of": {"defect": "S vacancy", "site": ["S", "4i", 0.4006, 0, 0.0993]}, "method": {"name": "r²SCAN supercell at one k-point, searched from several starting structures in PBEsol, corrected for its size, and set against HSE06's band edges", "program": "VASP 6.6.1, with our DFT code for the band edges and the permittivity, and pydefect 0.10.1 for the correction", "known_error": "Seven anion vacancies' levels were 0.6 eV from measured ones on average; formation energies were 0.5 eV off for Schottky and Frenkel pairs, nearly all in halides, and a like calculation of neutral oxygen vacancies was 0.8 eV off."}, "notes": ["The remaining notes are on the crystal's structure and ground state.", "The gap in r²SCAN is typically 20 to 30% too narrow, by our tests."], "caution": "Some of these results are doubtful; see the notes after them.", "structure": {"cell": {"a": 13.471, "b": 4.06, "c": 9.952, "beta": 119.5}, "sites": [["Ca", "2a", 0, 0, 0], ["Ca", "4i", 0.2022, 0, 0.805], ["Ca", "4i", 0.3968, 0, 0.6038], ["Se", "2c", 0, 0, 0.5], ["S", "4i", 0.2004, 0, 0.298], ["S", "4i", 0.4006, 0, 0.0993]], "relaxed_in": "r²SCAN", "starting_structure": "a calculated one from the Alexandria database"}, "values": {"host_band_gap_eV": 3.23, "stable_charges": [2, 1, 0], "further_charges_may_be_stable": true, "transition_levels": [{"charges": "+2/+1", "above_valence_band_eV": 1.55, "below_conduction_band_eV": 1.68}, {"charges": "+1/0", "above_valence_band_eV": 2.65, "below_conduction_band_eV": 0.58}], "formation_energy_with_fermi_level_at_valence_band_top_eV": {"+2": -3.71, "+1": -2.16, "0": 0.49}, "formation_energy_with_fermi_level_in_mid_gap_eV": -0.54, "growth_for_these_energies": {"favours_the_defect": "most", "chemical_potentials_from_elements_at_0_K_eV": {"S": -4.92}, "in_equilibrium_with": ["the phases into which the crystal would decompose, in its place", "elemental Ca", "solid CaS from the Materials Project"]}, "opposite_growth": {"chemical_potentials_from_elements_at_0_K_eV": {"S": -0.27}, "in_equilibrium_with": ["the phases into which the crystal would decompose, in its place", "elemental Se", "solid CaS from the Materials Project", "solid CaSe from the Materials Project"], "adds_to_formation_energy_eV": 4.65}, "unpaired_electrons": {"+2": 0, "+1": 1, "0": 0}, "capture_of_a_carrier": {"charge_before": 2, "captures": "electron", "zero_phonon_line_eV": 1.68, "relaxation_energy_eV": 0.54, "mean_phonon_energy_meV": 28, "huang_rhys_factor": 19.5, "classical_barrier_to_nonradiative_capture_eV": 0.6, "emission_peak_if_radiative_eV": 1.14, "emission_width_at_300_K_eV": 0.41}}, "ground_state": {"method": "r²SCAN", "program": "our DFT code", "energy_above_hull_meV_per_atom": 6, "magnetic_order": "none"}, "notes_on_the_results": {"notes": ["Charges from +2 to 0 were calculated, in a supercell of 50 atoms whose images lie 10.0 Å apart. There, at one mean-value k-point, away from Γ, VASP relaxed seven defect structures with PBEsol, and then, with r²SCAN, the best at each charge that the defect held. A relaxation stops, often at its first step in the second functional, once it is predicted to gain under 4 meV more in the first or 8 meV in the second, and that gain is counted. One that runs out of steps may have up to 50 meV left. The size correction (after Kumagai and Oba) uses a static permittivity of 10.9 to 11.0 by axis. Of two sites it is on the one that is lowest at a charge of +2, by 0.03 eV in PBEsol. Its other charges were started only there, and on another site its levels may differ.", "Aligned by the mean electrostatic potential, HSE06's valence-band top lies 0.36 eV below r²SCAN's, and its conduction-band bottom 0.21 eV above r²SCAN's, whose gap is 2.66 eV with the supercell's settings. Unless it is said below, a deep level stays put while those edges move, so its depth changes by that edge's shift.", "At a charge of +2, its 6 nearest Ca (at first 2.83 to 2.87 Å away) move about 0.25 Å outwards. At a charge of +1, with one unpaired electron and 59% of the atoms' spin on six Ca, its 6 nearest Ca (at first 2.83 to 2.87 Å away) move about 0.1 Å outwards. At a charge of 0, its 6 nearest Ca (at first 2.83 to 2.87 Å away) move about 0.05 Å inwards.", "These energies put the crystal 6 meV per atom above its competing phases of other formulas, which is within the functional's error, so it is taken as level with them, which narrows the chemical potentials' range or fixes them.", "At a charge of +2 the defect can capture an electron from the conduction-band bottom, which frees 1.68 eV. The atoms then move, by 2.6 amu^½ Å in mass-weighted distance, and give 0.54 eV to phonons, so the emission peaks at 1.14 eV. Of that relaxation, 0.21 eV is the correction for the cell's size, mostly for the ions' polarisation beyond it. The motion and its forces are only those within the cell. By the forces that set off that motion, the phonons' mean energy is 28 meV, and so the Huang–Rhys factor is 20. That makes the band 0.29 eV wide at half its height in the cold, and 0.41 eV at 300 K. The two states' parabolas cross 0.60 eV up, which is the classical barrier to capture without light. Any error in HSE06's gap passes into these energies. Stiff modes rule the phonons' mean energy, so the Huang–Rhys factor is a lower bound. In our tests in GaN, this method's emission peaks were 0.15 to 0.9 eV too low.", "No run was made at a negative charge, since the search stops where PBEsol shows no level of the defect's own for more electrons, so such a state isn't ruled out.", "With the Fermi level less than 2.16 eV above the valence-band top its energy is below zero, so it would form until it had pushed the Fermi level back.", "HSE06 often makes so wide a gap too narrow, by a few tenths of an eV or, in the widest, by over 2 eV, so levels may lie further from one edge or both than is given, and one just inside the true gap may be missed. The edges' error also passes into the formation energies of charged states, and of those with a shallow or localised carrier."]}, "run_times": {"this_property": ["Our DFT code, r²SCAN single point (10 atoms, 48 k-points): 5 s on 4 vCPUs (AMD EPYC).", "Our DFT code, HSE06 single point with band energies (10 atoms, 54 k-points, bands at 2 k-points): 95 s on 16 vCPUs (AMD EPYC).", "Our DFT code, r²SCAN single point with band energies (10 atoms, 108 k-points, bands at 4 k-points): 15 s on 4 vCPUs (AMD EPYC).", "Our DFT code, r²SCAN DFPT Γ-point phonons, permittivity and Born charges with their ground state (10 atoms, 48 k-points, further k-points of its own for the field's response): 38 s on 16 vCPUs (AMD EPYC).", "pydefect, finite-size charge corrections, 9 runs: 2 to 3 s each on 4 vCPUs, summing to 22 s.", "Its runs, timed or not, include those on the perfect crystal, and any on an element, but not those behind its hull of competing phases."]}}